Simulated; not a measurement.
{"material": "amorphous Zr₀.₇P₀.₃O₁.₃₁N₀.₅₆ on monolayer WSe₂", "family": "amorphous insulators on monolayer channels", "design": {"channel": "WSe2", "host": "Zr", "guest": "P", "share": 0.3, "nitrogen": 0.3}, "what": "one cell of amorphous Zr₀.₇P₀.₃O₁.₃₁N₀.₅₆", "formula": "Zr26N21O48P11", "method": "Quenched from the melt with the learned potential PET-MAD, which also gave the vibrations, and relaxed with its cell in r²SCAN (our DFT code). The gap with vibrations is from one snapshot, so its difference from the gap at rest is noisy. A gap is at Γ. It passes over one filled level for every 20 anions, and up to as many empty ones that are spread over fewer than ten atoms. The optical permittivity is from r²SCAN in VASP.", "check_against_measurements": {"summary": "This method failed its check, against 20 barriers for holes by photoemission on MoS₂ and WS₂ of one or more layers. A change of insulator was 1.31 eV off (root mean square), where 0.5 was allowed and predicting no change gives 1.28. The values were 1.0 eV off, and the worst, one each of TiO₂ and ZnO, 2.5 eV. Three changes of channel on silica were 0.95 eV off, against 0.57. Six conduction edges by internal photoemission were from 0.4 eV too low to 1.4 eV too high. These figures are from before hydrogen was tethered to the anions in the melt. The channel's gap, which the barrier for electrons subtracts, is unchecked, as are the density, the permittivity and the bonds.", "properties": {}}, "caveats": ["By our own rule, a cell is partly crystallised if its cations' strongest Bragg peak is over half a perfect crystal's. Glassy ones have 0.15 to 0.4 of it, and some lie between.", "The hybrid's gaps of these glasses can miss those of real films by about 2 eV either way. Silica's is 9.9 eV against a measured 8.9 (Afanas'ev and Stesmans, 2000)."], "quench_ps": 13.8, "partly_crystallised": false, "density_g_cm3": 4.581, "optical_permittivity_zz": 4.532, "gap_ev": {"r2scan": 3.271, "hse06": 4.166, "dielectric_dependent_pbe0": 4.677, "dielectric_dependent_pbe0_with_vibrations": 4.407}, "cations": {"P": {"anions_around": 4.0, "median_bond_angstrom": 1.595}, "Zr": {"anions_around": 6.538, "median_bond_angstrom": 2.148}}, "largest_force_left_ev_angstrom": 0.023, "structure_from_learned_potential": {"lattice_angstrom": [[11.105, 0.0, 0.0], [0.0, 11.105, 0.0], [0.0, 0.0, 11.105]], "sites_fractional": [["O", 0.3223, 0.861, 0.8065], ["O", 0.239, 0.1964, 0.1244], ["O", 0.3575, 0.7476, 0.0229], ["O", 0.3164, 0.9835, 0.0709], ["O", 0.0575, 0.2612, 0.974], ["O", 0.2133, 0.8588, 0.5769], ["Zr", 0.6644, 0.8945, 0.5328], ["Zr", 0.0644, 0.5813, 0.0739], ["Zr", 0.6997, 0.8342, 0.1962], ["P", 0.4554, 0.0083, 0.0897], ["P", 0.7864, 0.3178, 0.2093], ["P", 0.419, 0.4268, 0.7932], ["Zr", 0.4796, 0.9656, 0.7574], ["N", 0.9761, 0.2743, 0.5477], ["O", 0.2488, 0.544, 0.004], ["O", 0.8405, 0.2552, 0.8881], ["Zr", 0.1361, 0.6876, 0.5515], ["N", 0.0866, 0.2296, 0.3275], ["O", 0.8174, 0.8979, 0.6286], ["Zr", 0.4467, 0.5843, 0.0491], ["O", 0.6228, 0.2792, 0.4529], ["O", 0.5606, 0.4022, 0.7954], ["Zr", 0.1853, 0.9601, 0.7387], ["P", 0.0591, 0.1821, 0.4623], ["O", 0.0102, 0.032, 0.1027], ["O", 0.0116, 0.9647, 0.6899], ["N", 0.3823, 0.3855, 0.6577], ["O", 0.7278, 0.0248, 0.2402], ["O", 0.9097, 0.689, 0.0436], ["Zr", 0.1496, 0.092, 0.0017], ["Zr", 0.6559, 0.6198, 0.4446], ["Zr", 0.2716, 0.2308, 0.6849], ["O", 0.262, 0.9774, 0.3069], ["Zr", 0.6667, 0.183, 0.8349], ["O", 0.7898, 0.9064, 0.0451], ["O", 0.4712, 0.1206, 0.1693], ["N", 0.8326, 0.4531, 0.2072], ["O", 0.5792, 0.2523, 0.9832], ["Zr", 0.3407, 0.9594, 0.4876], ["O", 0.3069, 0.341, 0.3531], ["O", 0.3315, 0.0483, 0.6624], ["N", 0.8705, 0.2479, 0.1116], ["Zr", 0.6016, 0.1482, 0.3196], ["Zr", 0.2576, 0.3626, 0.0458], ["O", 0.3794, 0.6444, 0.2204], ["O", 0.2299, 0.6392, 0.6928], ["N", 0.9849, 0.6175, 0.2686], ["P", 0.3644, 0.6472, 0.3626], ["N", 0.9332, 0.4661, 0.7018], ["N", 0.4246, 0.5656, 0.8424], ["P", 0.927, 0.8544, 0.7011], ["N", 0.4952, 0.9139, 0.5836], ["O", 0.0645, 0.7936, 0.3993], ["Zr", 0.2684, 0.6889, 0.8591], ["N", 0.6381, 0.3053, 0.1972], ["O", 0.3673, 0.7886, 0.3756], ["O", 0.6461, 0.8071, 0.3777], ["N", 0.7423, 0.6523, 0.2457], ["N", 0.982, 0.7291, 0.6563], ["N", 0.9306, 0.4596, 0.9813], ["Zr", 0.159, 0.4301, 0.3523], ["N", 0.7439, 0.6301, 0.8523], ["N", 0.4224, 0.389, 0.1085], ["O", 0.6959, 0.0622, 0.4686], ["O", 0.9541, 0.0828, 0.4392], ["O", 0.336, 0.3419, 0.8705], ["Zr", 0.7615, 0.5744, 0.0496], ["Zr", 0.9043, 0.0925, 0.2452], ["Zr", 0.2755, 0.1672, 0.3086], ["Zr", 0.9719, 0.8596, 0.0161], ["N", 0.6082, 0.4793, 0.0358], ["O", 0.6682, 0.7125, 0.594], ["P", 0.0205, 0.7631, 0.2747], ["Zr", 0.3007, 0.8279, 0.188], ["O", 0.51, 0.1689, 0.7352], ["P", 0.5608, 0.3509, 0.0797], ["O", 0.4995, 0.9007, 0.1701], ["P", 0.023, 0.3944, 0.6236], ["O", 0.2056, 0.1281, 0.8293], ["N", 0.8897, 0.8348, 0.8409], ["O", 0.435, 0.1121, 0.4062], ["P", 0.8492, 0.5666, 0.2931], ["O", 0.0798, 0.4789, 0.5217], ["O", 0.7221, 0.2516, 0.6714], ["Zr", 0.9298, 0.6104, 0.8078], ["N", 0.1875, 0.1465, 0.5211], ["N", 0.2417, 0.5959, 0.405], ["O", 0.8243, 0.5376, 0.4274], ["O", 0.9123, 0.85, 0.2405], ["O", 0.6713, 0.0034, 0.8056], ["O", 0.6341, 0.7292, 0.0494], ["O", 0.5582, 0.7885, 0.797], ["Zr", 0.7082, 0.8307, 0.8952], ["O", 0.6203, 0.4967, 0.5876], ["O", 0.1312, 0.342, 0.6962], ["O", 0.1159, 0.9298, 0.919], ["Zr", 0.5572, 0.3268, 0.6105], ["Zr", 0.6032, 0.6116, 0.7424], ["P", 0.924, 0.3117, 0.9842], ["N", 0.8089, 0.2374, 0.3261], ["N", 0.1176, 0.7721, 0.1626], ["O", 0.5136, 0.0091, 0.9671], ["O", 0.0886, 0.6717, 0.9064], ["O", 0.4789, 0.5891, 0.411], ["O", 0.1377, 0.4388, 0.1704], ["Zr", 0.7991, 0.2063, 0.5108]]}, "structure_after_r2scan": {"lattice_angstrom": [[11.176, 0.034, -0.08], [0.034, 10.942, -0.165], [-0.08, -0.165, 11.191]], "sites_fractional": [["O", 0.3217, 0.8584, 0.8081], ["O", 0.2419, 0.1995, 0.1222], ["O", 0.3555, 0.7461, 0.0251], ["O", 0.3161, 0.9801, 0.0738], ["O", 0.0493, 0.2505, 0.9732], ["O", 0.2136, 0.8592, 0.5774], ["Zr", 0.6626, 0.8967, 0.5353], ["Zr", 0.0649, 0.5774, 0.0705], ["Zr", 0.6898, 0.8299, 0.1981], ["P", 0.4541, 0.0019, 0.0934], ["P", 0.7861, 0.3123, 0.209], ["P", 0.4219, 0.4242, 0.7943], ["Zr", 0.4755, 0.9638, 0.7576], ["N", 0.9778, 0.2752, 0.545], ["O", 0.2412, 0.541, 0.9972], ["O", 0.835, 0.2512, 0.8883], ["Zr", 0.1359, 0.688, 0.5528], ["N", 0.0978, 0.2374, 0.3332], ["O", 0.8198, 0.9116, 0.6254], ["Zr", 0.4616, 0.5921, 0.05], ["O", 0.6283, 0.2864, 0.449], ["O", 0.563, 0.3981, 0.7926], ["Zr", 0.1836, 0.9572, 0.7406], ["P", 0.0645, 0.1831, 0.4609], ["O", 0.0104, 0.0288, 0.1028], ["O", 0.0086, 0.981, 0.7018], ["N", 0.3816, 0.3834, 0.6597], ["O", 0.7216, 0.0195, 0.2401], ["O", 0.9114, 0.6866, 0.0374], ["Zr", 0.1484, 0.0904, 0.0034], ["Zr", 0.6563, 0.616, 0.4521], ["Zr", 0.2684, 0.2314, 0.692], ["O", 0.2609, 0.9803, 0.3079], ["Zr", 0.6647, 0.1886, 0.8295], ["O", 0.7866, 0.8968, 0.0523], ["O", 0.4688, 0.1203, 0.1703], ["N", 0.8317, 0.4482, 0.21], ["O", 0.5747, 0.2444, 0.9803], ["Zr", 0.3362, 0.9645, 0.4901], ["O", 0.3156, 0.3464, 0.3442], ["O", 0.3279, 0.0467, 0.6683], ["N", 0.8669, 0.2387, 0.1108], ["Zr", 0.6015, 0.1496, 0.3187], ["Zr", 0.2672, 0.3651, 0.0452], ["O", 0.3752, 0.6425, 0.2196], ["O", 0.2262, 0.6405, 0.695], ["N", 0.984, 0.6176, 0.2652], ["P", 0.3658, 0.6489, 0.3613], ["N", 0.9341, 0.4753, 0.6948], ["N", 0.4258, 0.5642, 0.8481], ["P", 0.9244, 0.8694, 0.7042], ["N", 0.4925, 0.9148, 0.5833], ["O", 0.0682, 0.7939, 0.3989], ["Zr", 0.2665, 0.6864, 0.8629], ["N", 0.6392, 0.2997, 0.1939], ["O", 0.367, 0.7926, 0.3749], ["O", 0.6469, 0.8032, 0.3822], ["N", 0.7455, 0.6531, 0.2366], ["N", 0.9859, 0.7428, 0.6606], ["N", 0.9276, 0.4528, 0.9886], ["Zr", 0.1638, 0.432, 0.3486], ["N", 0.7443, 0.6343, 0.8529], ["N", 0.4305, 0.3983, 0.1056], ["O", 0.6968, 0.0624, 0.4659], ["O", 0.9625, 0.0825, 0.4296], ["O", 0.3429, 0.3372, 0.87], ["Zr", 0.7663, 0.5701, 0.0468], ["Zr", 0.8985, 0.0792, 0.2424], ["Zr", 0.2813, 0.1706, 0.304], ["Zr", 0.9721, 0.8574, 0.0135], ["N", 0.6182, 0.4719, 0.0299], ["O", 0.6716, 0.7147, 0.5998], ["P", 0.0211, 0.7646, 0.2748], ["Zr", 0.2961, 0.8269, 0.191], ["O", 0.51, 0.1667, 0.7281], ["P", 0.5646, 0.348, 0.0769], ["O", 0.496, 0.8979, 0.1784], ["P", 0.0252, 0.3992, 0.62], ["O", 0.2068, 0.1276, 0.836], ["N", 0.8817, 0.8462, 0.8407], ["O", 0.4372, 0.1171, 0.4085], ["P", 0.8493, 0.5685, 0.2902], ["O", 0.0824, 0.4799, 0.5192], ["O", 0.7196, 0.252, 0.6659], ["Zr", 0.9288, 0.6224, 0.8018], ["N", 0.1882, 0.1434, 0.5262], ["N", 0.2463, 0.5985, 0.4087], ["O", 0.8274, 0.5485, 0.4247], ["O", 0.915, 0.8552, 0.2446], ["O", 0.665, 0.0041, 0.8066], ["O", 0.6204, 0.7229, 0.0494], ["O", 0.5548, 0.787, 0.7971], ["Zr", 0.702, 0.8369, 0.8988], ["O", 0.6147, 0.4961, 0.5877], ["O", 0.1306, 0.3478, 0.6966], ["O", 0.1154, 0.925, 0.9185], ["Zr", 0.5531, 0.3198, 0.6054], ["Zr", 0.6034, 0.6105, 0.7447], ["P", 0.9196, 0.3037, 0.9879], ["N", 0.8088, 0.2314, 0.3238], ["N", 0.1155, 0.7708, 0.1628], ["O", 0.5159, 0.9926, 0.9747], ["O", 0.0843, 0.6734, 0.9061], ["O", 0.482, 0.592, 0.4065], ["O", 0.1445, 0.4398, 0.1687], ["Zr", 0.8019, 0.2075, 0.509]]}, "run_times": ["r²SCAN and HSE06 on the channel in our DFT code, 2 runs (3 to 12 atoms): 24 to 45 s each on 16 vCPUs (AMD EPYC, Intel Xeon).", "melt, quench and vibrations of the glass with PET-MAD, 6 runs (106 atoms): 2,125 to 3,042 s each on 4 vCPUs (AMD EPYC).", "r²SCAN relaxation of the glass in our DFT code, 6 runs (106 atoms): 198 to 1,381 s each on 16 vCPUs (AMD EPYC, Intel Xeon).", "levels of the glass in our DFT code, once with HSE06 and twice with dielectric-dependent PBE0, 6 runs (106 atoms): 187 to 373 s each on 16 vCPUs (AMD EPYC).", "melt and quench of the film with PET-MAD, 16 runs (135 atoms): 894 to 3,313 s each on 4 vCPUs (AMD EPYC, Intel Xeon).", "relaxation of the sheet on the film with PET-MAD and D3, 16 runs (171 atoms): 545 to 846 s each on 4 vCPUs (AMD EPYC).", "r²SCAN+rVV10 relaxation of the stack in our DFT code, 16 runs (171 atoms): 83 to 213 s each on 16 vCPUs (AMD EPYC, Intel Xeon)."]}